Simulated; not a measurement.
{"formula": "Rb2NbI6", "space_group": "C2/m", "property": "relaxed structure and formation energy", "method": {"name": "r²SCAN+rVV10", "program": "our DFT code", "known_error": "On compounds with a large volume per atom in our tests, it missed measured formation enthalpies by 0.06 eV per atom and volumes by 1.7% on average. Its competing phases and elements may have used any of our builds. Put on one zero, their energies agreed within 0.13 meV per atom in nine of ten, but about one magnetic run in fifty ended in another state."}, "notes": ["A learned potential took the relaxation's first steps, and DFT finished it. No distortion of lower symmetry was looked for, except any that an order of spins or orbitals brings, so the crystal may be unstable against one.", "The values with spin–orbit coupling rest on a further run, with no atom moved and the spins started along c. All the others leave it out. In our tests on six compounds, our DFT code and VASP differed by 0.01 eV per atom on average in the coupling's effect on the formation energy.", "The hull is built from a list of measured and predicted phases of these elements, in the same method. Most of those were relaxed by a learned potential and then loosely by DFT, which in a few left the potential's cell as it was.", "In our tests the cohesive energies of 22 transition metals missed by 0.4 eV per atom on average, and a compound carries its elements' errors in proportion.", "A label such as I1 counts that element's sites, in the structure's order.", "The formation energy is relative to bcc Rb, bcc Nb and solid I₂.", "Its gap is called direct or indirect in the zone of the magnetic cell, which is 4 times as large as the crystal's primitive cell and folds its bands.", "Without a U, the gap in r²SCAN+rVV10 of a compound with moments on an open d shell can be several times too narrow.", "r²SCAN+rVV10 can choose the wrong magnetic order, or give one to a crystal that really has none."], "caution": "Some of these results are doubtful; see the notes after them.", "values": {"formation_energy_eV_per_atom": -1.101, "energy_above_hull_meV_per_atom": 0, "cohesive_energy_eV_per_atom": 3.01, "band_gap_eV": 0.37, "gap_is_direct": true, "least_direct_gap_eV": 0.37, "density_g_per_cm3": 4.67, "volume_Å3_per_atom": 40.53, "magnetic_order": "antiferromagnetic", "kind_of_order_is_decided_in_this_method": false, "net_moment_μB_per_formula_unit": 0.0, "formation_energy_with_spin_orbit_eV_per_atom": -1.087, "band_gap_with_spin_orbit_eV": 0.36, "dimensions_of_bonding": 3, "is_polar": false, "nearest_neighbours_Å": {"Nb–I": 2.77, "Rb–I": 3.7}, "neighbours": {"Rb": "11 I at 3.70 to 4.16 Å [1 more I at 4.85 Å]", "Nb": "6 I (2 at 2.77 and 4 at 2.83 Å) [NbI₆ octahedron]", "I1": "1 Nb at 2.77 Å and 3 Rb (1 at 3.70 and 2 at 4.12 Å)", "I2": "1 Nb at 2.83 Å and 4 Rb (2 at 3.81, 1 at 4.06 and 1 at 4.16 Å)"}, "lowest_mixture_of_other_formulas": [{"formula": "NbI4", "space_group": "Cmc2_1", "share_of_atoms": 0.556, "formation_energy_eV_per_atom": -0.575, "structure_is_from": "the Materials Project"}, {"formula": "RbI", "space_group": "Fm-3m", "share_of_atoms": 0.444, "formation_energy_eV_per_atom": -1.71, "structure_is_from": "the Materials Project"}], "energy_above_that_mixture_meV_per_atom": -21}, "structure": {"cell": {"a": 13.298, "b": 8.225, "c": 8.548, "beta": 128.71}, "sites": [["Rb", "4i", 0.2475, 0, 0.7292], ["Nb", "2a", 0, 0, 0], ["I", "4i", 0.2628, 0, 0.3116], ["I", "8j", 0.0343, 0.2414, 0.8013]], "relaxed_in": "r²SCAN+rVV10", "before_relaxation": {"source": "a calculated one, made by putting other elements into a structure from the Materials Project or the Crystallography Open Database and relaxing it with the learned potential PET-OMat", "space_group": "Fm-3m", "cell": {"a": 11.71}, "sites": [["Rb", "8c", 0.25, 0.25, 0.25], ["Nb", "4a", 0, 0, 0], ["I", "24e", 0.2411, 0, 0]]}}, "notes_on_the_results": {"notes": ["The crystal's relaxation began in space group Fm-3m with 9 atoms in the primitive cell, and didn't keep that symmetry.", "No other structure of this formula was found to lie lower.", "The magnetic order is undecided, since the lowest states are too close to rank with confidence.", "The gap depends on the order: in r²SCAN+rVV10 and on the same k-points, another state, with a net moment of 1.0 μB per formula unit, has a gap that is 0.18 eV narrower.", "Spin–orbit coupling changes the gap by at most a third, and on average narrows the direct gaps by under a third of the least one, so the bands are taken not to be inverted by it. Its band edges weren't searched for again with spin–orbit coupling, so its gap with that may be too wide."]}, "run_times": {"relaxation_and_ground_state": ["The learned potential PET-MAD, first guess at the structure, which DFT may not use (9 atoms): 10 s on 4 vCPUs (Intel Xeon).", "Our DFT code, r²SCAN+rVV10 single point, 8 runs (9 atoms): from 6 s (4×4×4 k-mesh, light settings) to 24 s (3×3×3 k-mesh, spin-polarised, light settings) on 4 vCPUs, summing to 2.1 min.", "Our DFT code, r²SCAN+rVV10 single point, 3 runs (spin-polarised, light settings): from 20 s to 22 s (both of those: 18 atoms, 32 k-points) on 16 vCPUs, summing to 63 s.", "Our DFT code, r²SCAN+rVV10 single point (36 atoms, 16 k-points, spin-polarised, light settings): 4 s on one H100 GPU.", "Our DFT code, r²SCAN+rVV10 relaxation, 10 runs (spin-polarised): from 9 s (9 atoms, 6×6×6 k-mesh, 2 steps) to 6.0 min (36 atoms, 16 k-points, 15 steps) on 16 vCPUs, summing to 11 min.", "Our DFT code, r²SCAN+rVV10 relaxation (9 atoms, 4×4×4 k-mesh, spin-polarised, 5 steps): 31 s on 4 vCPUs (Intel Xeon 6975P-C).", "Our DFT code, r²SCAN+rVV10 single point with band energies, 3 runs (36 atoms, spin-polarised): from 5 s (9 k-points, bands at 10 k-points) to 7 s (36 k-points, bands at 51 k-points) on one H100 GPU, summing to 19 s.", "Our DFT code, r²SCAN+rVV10+SOC single point with band energies (36 atoms, 9 k-points, bands at 10 k-points): 28 min on 16 vCPUs (Intel Xeon).", "Together these used 11 vCPU-hours and 23 s of an H100."]}}